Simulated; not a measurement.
{"formula": "Y2FeGe2", "space_group": "C2/m", "property": "magnetic moments under pressure", "method": {"name": "r²SCAN, from cells of slightly less and more volume with the shape and atoms relaxed, at 0 K", "program": "dft", "known_error": "In our tests of r²SCAN on three strongly magnetic metals, the net moment's fall with pressure was within 12% of the measured one in two of them, but three times too small in YFe₂, and in 29 crystals whose d ln m/d ln V was 1 or more, another meta-GGA found no magnetic order in half, and typically differed by a factor of two in the rest."}, "notes": ["The remaining notes are on the crystal's structure and ground state.", "r²SCAN puts the magnetic metals Cr, Fe and Co too low in energy beside many of their compounds, so one that has been made can seem unstable, most of all where that element is among its competing phases.", "r²SCAN can give a metal moments that are too large, or that the real one lacks, and can choose the wrong order."], "caution": "The crystal's structure or ground state is in some doubt; see the notes after the results.", "structure": {"cell": {"a": 10.72, "b": 4.22, "c": 10.243, "beta": 118.34}, "sites": [["Y", "4i", 0.0021, 0, 0.3295], ["Y", "4i", 0.1862, 0, 0.1067], ["Fe", "4i", 0.2777, 0, 0.6353], ["Ge", "4i", 0.3477, 0, 0.4312], ["Ge", "4i", 0.4873, 0, 0.1232]], "relaxed_in": "r²SCAN", "starting_structure": "a calculated one from the Open Quantum Materials Database"}, "values": {"log_moment_slope_with_log_volume": 0.74, "hydrostatic_bulk_modulus_GPa": 87.7}, "ground_state": {"method": "r²SCAN", "program": "dft", "energy_above_hull_meV_per_atom": 56, "magnetic_order": "antiferromagnetic"}, "notes_on_the_results": {"notes": ["With 2% less and more volume (steps of 0.02 in ln V), and the shape and atoms relaxed, in the same magnetic order, the pressure changes by +1.83 and −1.67 GPa, which is a bulk modulus of 87.7 GPa. Each 1% of volume changes a by 0.40%, b by 0.26% and c by 0.35%, and the angles too.", "The integral of the spin density's size, which is 0.70 μB per atom, changes by −1.53% when squeezed and by +1.45% when stretched, so d ln m/d ln V is 0.74.", "The remaining notes are on the crystal's structure and ground state.", "In its magnetic order, a distortion shifts atoms by up to 0.04 Å, which is averaged out in the structure that is given."]}, "run_times": {"this_property": ["r²SCAN relaxation in a fixed cell, 9 runs (20 atoms, 240 k-points, spin-polarised): from 2.6 min (3 steps) to 10 min (4 steps) on 16 vCPUs, summing to 50 min."]}}